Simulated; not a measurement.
{"formula": "CoNi2Pd", "space_group": "P4/mmm", "property": "Bader charges", "method": {"name": "r²SCAN, with Bader's analysis of the density", "program": "our DFT code", "known_error": "In our tests on over 100 crystals, our DFT code's and VASP's mean charges of an element differed by 0.01 e in the median, and by about 0.3 e at most, in perchlorates, where our DFT code's match a calculation with all the electrons."}, "notes": ["A Bader charge is not an oxidation state: in a salt it's usually smaller, and in an alloy it also counts how the atoms share the space.", "Our own script averages the atoms' charges, and gives any maximum of the density on a bond between two like atoms of a non-metal or metalloid to those atoms.", "Electrons between the atoms, as in an electride, count as an atom's unless the density has a maximum there.", "The remaining notes are on the crystal's structure and ground state.", "r²SCAN puts the magnetic metals Cr, Fe and Co too low in energy beside many of their compounds, so one that has been made can seem unstable, most of all where that element is among its competing phases.", "r²SCAN can give a metal moments that are too large, or that the real one lacks, and can choose the wrong order."], "values": {"mean_charges_e": {"Co": 0.18, "Ni": 0.03, "Pd": -0.24}, "mean_basin_volumes_Å3": {"Co": 10.6, "Ni": 10.9, "Pd": 14.5}}, "structure": {"cell": {"a": 2.586, "c": 7.031}, "sites": [["Co", "1a", 0, 0, 0], ["Ni", "2h", 0.5, 0.5, 0.2291], ["Pd", "1b", 0, 0, 0.5]], "relaxed_in": "r²SCAN", "starting_structure": "a calculated one from the Alexandria database"}, "ground_state": {"method": "r²SCAN", "program": "our DFT code", "energy_above_hull_meV_per_atom": 54, "magnetic_order": "ferromagnetic"}, "run_times": {"this_property": ["Our DFT code, r²SCAN single point with Bader charges (4 atoms, 4,704 k-points, spin-polarised): 1.8 min on 4 vCPUs (AMD EPYC)."]}}